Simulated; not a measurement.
{"formula": "ZrOS", "space_group": "P2_13", "property": "point defect", "of": {"defect": "O on S's site"}, "method": {"name": "HSE06 supercell at one k-point, with the atoms held where r²SCAN left them after a search in PBEsol, and corrected for its size", "program": "VASP 6.6.1, with our DFT code for the band gap and the permittivities, and pydefect 0.10.1 for the correction", "known_error": "This sort of defect wasn't checked systematically, but donors' levels deeper than 0.1 eV were 0.3 eV from measured ones on average, and anion vacancies' 0.5 eV."}, "notes": ["VASP then ran HSE06 on one of the defect's structures and on the perfect cell, with the atoms held. Those are the states that were stable in r²SCAN or might become so, and the hybrid hasn't tested any other charge. The valence-band top is the perfect cell's highest level, moved by r²SCAN's step from its k-point to the true top, and the gap of 3.5 eV is HSE06's by our DFT code.", "An electron that might trap itself beside it wasn't sought. Only the nearest neighbours are listed, so longer bonds may be left out.", "The remaining notes are on the crystal's structure and ground state.", "The gap in r²SCAN is typically 20 to 30% too narrow, by our tests."], "caution": "Some of these results are doubtful; see the notes after them.", "values": {"host_band_gap_eV": 3.54, "stable_charges": [0], "transition_levels": []}, "structure": {"cell": {"a": 5.723}, "sites": [["Zr", "4a", 0.3213, 0.3213, 0.3213], ["O", "4a", 0.905, 0.905, 0.905], ["S", "4a", 0.5821, 0.5821, 0.5821]], "relaxed_in": "r²SCAN", "starting_structure": "a measured one from the Crystallography Open Database"}, "ground_state": {"method": "r²SCAN", "program": "our DFT code", "energy_above_hull_meV_per_atom": 0, "magnetic_order": "none"}, "notes_on_the_results": {"notes": ["Charges from +2 to −2 were calculated, in a supercell of 48 atoms whose images lie 9.9 Å apart. There, at one mean-value k-point, away from Γ, VASP relaxed 19 defect structures with PBEsol, and then, with r²SCAN, the best at each charge that the defect held. A relaxation stops, often at its first step in the second functional, once it is predicted to gain under 4 meV more in the first or 8 meV in the second, and that gain is counted. One that runs out of steps may have up to 50 meV left. The size correction (after Kumagai and Oba) uses a static permittivity of 16.9.", "The defect is neutral at every Fermi level, with no level found in the gap. No positive state was found to be stable in the gap. No negative state was found to be stable in the gap.", "Counting from the valence-band top, the study from r²SCAN's energies, in the same gap, has no level in the gap.", "At a charge of 0, it has 3 Zr at 2.05 to 2.55 Å and 5 O at 2.57 to 3.27 Å, where S had 4 Zr at 2.59 to 2.74 Å and 6 O at 2.97 to 3.11 Å (of which 1 Zr is now 3.13 Å away and 1 O is now 3.43 Å away), and lies 0.5 Å off the site.", "HSE06 often makes so wide a gap too narrow, by a few tenths of an eV or, in the widest, by over 2 eV, so levels may lie further from one edge or both than is given, and one just inside the true gap may be missed.", "The remaining notes are on the crystal's structure and ground state.", "An estimate puts this formula's other structure higher. It rests on a stored DFT result in our DFT code's r²SCAN+rVV10, shifted by a fit to the scale of our DFT code's r²SCAN. Only the shift depends on a structure that a learned potential relaxed."]}, "run_times": {"this_property": ["Our DFT code, r²SCAN single point (12 atoms, 54 k-points): 7 s on 4 vCPUs (AMD EPYC).", "Our DFT code, HSE06 single point with band energies (12 atoms, 54 k-points, bands at 3 k-points): 35 s on 16 vCPUs (AMD EPYC).", "Our DFT code, r²SCAN single point with band energies (12 atoms, 5×5×5 k-mesh, bands at 4 k-points): 8 s on 4 vCPUs (AMD EPYC).", "Our DFT code, r²SCAN DFPT Γ-point phonons, permittivity and Born charges with their ground state (12 atoms, 54 k-points, further k-points of its own for the field's response): 15 s on 16 vCPUs (AMD EPYC).", "pydefect, finite-size charge corrections, 22 runs: 2 to 4 s each on 4 vCPUs (Intel Xeon), summing to 51 s.", "Its runs, timed or not, include those on the perfect crystal, and the semilocal search for the defect's structures."]}}